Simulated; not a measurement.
{"formula": "Fe3CoPt6", "space_group": "P2_1/m", "property": "orbital make-up of the electronic states", "method": {"name": "r²SCAN, with Löwdin's projections of the states", "program": "our DFT code", "known_error": "In our tests on 61 crystals, our DFT code and VASP agreed within 0.05 eV on a centre and 1 point on a share nine times in ten, but another choice of orbitals often changes a share by 10 to 60% of itself, and typically moves a centre by 0.1 eV, or by 0.3 for an early metal's d and 0.7 for a metal's p."}, "notes": ["Our DFT code projects the states on free atoms' orbitals, made orthogonal by Löwdin's method, and our own script averages over energy, so counts and shares are approximate.", "A shell's centre is the mean energy of the middle 80% of its filled states, over all its element's atoms, and its marks are the means around their 10% and 90% points. Its count includes its share of the bonds, so a formally empty shell has one too.", "Energies are from the Fermi level, and states are counted down to −12 eV. A shell may have gaps between its marks, so its centre is a mean and needn't be a level. Weight in a distant band can pull a mark far out, and the centre too.", "Densities of states are of both spins, and are converged to about 5%, except beside narrow peaks and in dips. Those at the Fermi level are averaged over about 0.1 eV, so beside a steep edge they take in its tail.", "The rest of the states lies in shells that aren't named, such as most elements' outer s, or in no orbital, as between the atoms. Most metals' empty p shells aren't projected on, so their neighbours' counts and shares take in part of that weight.", "These states are calculated without spin–orbit coupling, which would split Pt 5d.", "The remaining notes are on the crystal's structure and ground state.", "r²SCAN puts the magnetic metals Cr, Fe and Co too low in energy beside many of their compounds, so one that has been made can seem unstable, most of all where that element is among its competing phases.", "r²SCAN can give a metal moments that are too large, or that the real one lacks, and can choose the wrong order."], "values": {"filled_shells": {"Fe 3d": {"electrons_per_atom": 6.5, "centre_eV": -3.65, "lower_mark_eV": -5.8, "upper_mark_eV": -1.0}, "Co 3d": {"electrons_per_atom": 7.6, "centre_eV": -2.81, "lower_mark_eV": -5.2, "upper_mark_eV": -0.8}, "Pt 5d": {"electrons_per_atom": 9.0, "centre_eV": -3.71, "lower_mark_eV": -6.2, "upper_mark_eV": -1.2}}, "states_at_the_fermi_level_per_eV_per_atom": 0.51, "mean_states_per_eV_per_atom_in_ranges_from_the_fermi_level": {"−1.5 to 0 eV": 0.97, "−0.3 to 0 eV": 0.6, "0 to 0.3 eV": 0.58, "0 to 1.5 eV": 0.92}, "shares_at_the_fermi_level_percent": {"Fe 3d": 41, "Pt 5d": 30, "Co 3d": 11, "the rest": 19}, "states_at_the_fermi_level_per_eV_per_atom_of_its_element": {"Fe 3d": 0.7, "Co 3d": 0.54, "Pt 5d": 0.26}}, "structure": {"cell": {"a": 7.238, "b": 4.391, "c": 9.461, "beta": 109.74}, "sites": [["Fe", "2e", 0.094, 0.25, 0.2384], ["Fe", "2e", 0.2945, 0.25, 0.0289], ["Fe", "2e", 0.6954, 0.25, 0.6271], ["Co", "2e", 0.9037, 0.25, 0.435], ["Pt", "2e", 0.0829, 0.25, 0.7228], ["Pt", "2e", 0.2875, 0.25, 0.5271], ["Pt", "2e", 0.4905, 0.25, 0.3297], ["Pt", "2e", 0.4985, 0.25, 0.8344], ["Pt", "2e", 0.7057, 0.25, 0.1391], ["Pt", "2e", 0.8961, 0.25, 0.9293]], "relaxed_in": "r²SCAN", "starting_structure": "a calculated one from the Alexandria database"}, "ground_state": {"method": "r²SCAN", "program": "our DFT code", "energy_above_hull_meV_per_atom": 47, "magnetic_order": "ferromagnetic"}, "notes_on_the_results": {"notes": ["Within 1.5 eV of the Fermi level the density of states, per eV and atom and averaged over about 0.1 eV, is highest (1.53) at −1.40 eV. Within 1.5 eV of the Fermi level it is lowest (0.50) at +0.05 eV."]}, "run_times": {"this_property": ["Our DFT code, r²SCAN single point with density of states (20 atoms, 160 k-points, 1,200-point k-mesh for the density of states, spin-polarised): 20 min on 16 vCPUs (Intel Xeon)."]}}